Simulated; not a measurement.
{"material": "amorphous Fe₆₇Ti₁₉Zr₁₄", "nominal_atomic_percent": {"Fe": 67.0, "Ti": 19.0, "Zr": 14.0}, "how_its_cells_were_made": "The learned potential PET-OMat-S 1.0 cooled 4 melts of about 100 atoms (starting temperature 1600 to 1700 K) at 12 to 39 K/ps, with its pressure corrected to DFT's, to 45% of their starting temperature, and then to 300 K in a few ps. VASP, in r²SCAN at one k-point, with collinear spin from a ferromagnetic start, then relaxed each glass's atoms and volume at 0 K. So fast a quench leaves more disorder than a real glass has, and the composition may really crystallise or unmix.", "cell": "Number 3 of 4. One cell's values scatter about the glass's.", "atoms_in_the_cell": {"Fe": 67, "Ti": 19, "Zr": 14}, "structure": {"method": "A learned potential's quench, relaxed in r²SCAN by VASP.", "cubic_cell_side_angstrom": 11.268, "positions_angstrom": {"Fe": [[9.33, 2.84, 6.07], [9.5, 6.44, 8.68], [1.12, 2.07, 5.67], [4.04, 10.7, 2.48], [7.12, 3.62, 7.04], [9.93, 4.03, 4.13], [10.43, 0.6, 0.89], [6.89, 6.93, 1.62], [3.78, 7.63, 4.04], [3.16, 1.67, 1.95], [9.14, 3.93, 8.48], [4.14, 6.26, 6.26], [10.99, 0.29, 9.62], [4.54, 10.72, 7.22], [1.71, 6.29, 0.57], [3.9, 1.58, 5.91], [9.25, 0.69, 5.07], [0.23, 11.03, 4.67], [3.34, 8.87, 6.17], [10.06, 9.55, 0.44], [11.04, 2.37, 8.38], [2.51, 0.61, 4.0], [6.12, 5.16, 0.01], [8.6, 10.77, 10.31], [10.6, 7.28, 10.82], [5.39, 7.44, 11.12], [4.59, 0.04, 9.46], [4.36, 6.2, 1.83], [7.5, 4.26, 4.7], [2.39, 5.42, 8.12], [9.97, 3.33, 1.17], [11.2, 0.28, 7.11], [2.27, 11.08, 6.21], [2.74, 4.04, 6.14], [4.69, 4.44, 8.0], [9.56, 9.81, 5.85], [3.65, 9.1, 10.0], [4.56, 10.53, 4.83], [0.31, 8.14, 1.68], [1.76, 6.66, 2.92], [5.81, 6.11, 3.96], [7.97, 9.33, 1.71], [9.33, 7.39, 1.75], [6.45, 6.1, 6.3], [5.69, 8.34, 5.46], [1.09, 4.47, 4.13], [1.57, 7.84, 10.17], [2.15, 9.39, 4.09], [7.02, 3.35, 9.49], [6.83, 1.52, 5.55], [2.97, 2.92, 3.99], [10.5, 6.28, 4.15], [6.75, 1.09, 10.24], [9.67, 10.47, 2.98], [7.98, 8.01, 7.35], [5.05, 1.52, 3.81], [7.21, 3.04, 0.65], [8.09, 0.43, 1.14], [0.71, 9.23, 6.41], [10.23, 7.54, 6.31], [2.7, 7.72, 8.05], [3.46, 5.24, 3.97], [6.78, 10.28, 8.84], [0.44, 7.17, 8.17], [0.98, 10.01, 10.97], [11.04, 8.63, 4.05], [2.4, 3.85, 9.91]], "Ti": [[5.63, 1.72, 7.88], [5.17, 3.82, 5.41], [7.04, 10.27, 6.39], [3.09, 0.11, 0.01], [6.98, 5.68, 8.73], [8.78, 5.54, 6.36], [3.67, 6.05, 10.28], [1.89, 10.08, 8.58], [5.67, 1.2, 1.46], [9.25, 2.18, 10.52], [7.02, 10.84, 3.63], [8.69, 5.08, 11.05], [10.95, 5.38, 1.85], [5.41, 3.89, 2.44], [8.14, 5.1, 2.5], [0.99, 1.97, 11.12], [1.03, 10.68, 2.09], [5.59, 8.6, 2.84], [10.05, 9.29, 8.55]], "Zr": [[7.98, 7.99, 10.43], [5.89, 9.96, 0.2], [0.13, 4.78, 10.06], [5.31, 8.1, 8.21], [2.45, 1.84, 8.21], [8.2, 7.84, 4.29], [8.2, 2.19, 3.07], [3.04, 8.5, 1.25], [2.42, 4.1, 1.5], [0.25, 2.07, 3.02], [0.13, 4.53, 6.85], [4.55, 2.87, 10.59], [8.6, 1.05, 7.89], [1.62, 6.82, 5.55]]}}, "density": {"method": "The volume that VASP's r²SCAN gave after the learned potential's quench.", "known_error": "Against 31 measured amorphous metals it was 3% high on average, and its root-mean-square error in a change was 9%.", "g_per_cm3": 6.88}}